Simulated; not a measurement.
{"formula": "LaRu3B2", "space_group": "P6/mmm", "property": "shifts of the vibrations at Γ with pressure", "method": {"name": "harmonic modes at Γ, from force constants by perturbation theory in r²SCAN, in cells with 2% less and more volume, with the shape and atoms relaxed", "program": "The DFT code, with our own scripts for the modes and their slopes", "known_error": "In our only test on a metal, Sb, the slope was nearly twice the measured one, while in 14 insulators without moments, half of 62 measured slopes, all under 10 cm⁻¹ per GPa, were met within 0.4."}, "notes": ["A Grüneisen parameter is −d ln ν/d ln V, and a slope is that times the frequency over the bulk modulus, both at zero pressure and 0 K.", "In our tests, two codes' Grüneisen parameters differed by up to 0.15 for lines above 170 cm⁻¹, and mostly by up to 0.4 for those from 90 to 150, and none under 90 was compared. For a line near 90 cm⁻¹ that pressure softens fast, they were −5.9 and −4.4.", "In our tests on 20 non-magnetic metals in r²SCAN, 1.5 times the k-points along each axis changed the highest line's Grüneisen parameter by 3% or less in 18, and by 10 and 14% in the other two.", "The k-points can move a metal's low modes far: in our tests a denser mesh raised one by half in one metal, and made a large imaginary one real in another."], "caution": "Some of these results are doubtful; see the notes after them.", "structure": {"cell": {"a": 5.582, "c": 3.018}, "sites": [["La", "1a", 0, 0, 0], ["Ru", "3g", 0.5, 0, 0.5], ["B", "2c", "1/3", "2/3", 0]], "relaxed_in": "r²SCAN", "starting_structure": "a measured one from the Crystallography Open Database"}, "values": {"highest_mode_slope_cm-1_per_GPa": 5.5, "highest_mode_gruneisen_parameter": 2.1, "least_gruneisen_parameter_of_modes_from_50_cm-1": -0.5, "modes": [{"frequency_cm-1": 72, "symmetry": "E1u", "allowed_in": "infrared", "gruneisen_parameter": 3.3, "slope_cm-1_per_GPa": 1.1, "kinetic_energy_and_motion": "Ru 47%, La 42%"}, {"frequency_cm-1": 92, "symmetry": "A2u", "allowed_in": "infrared", "gruneisen_parameter": 0.8, "slope_cm-1_per_GPa": 0.3, "kinetic_energy_and_motion": "La 70%, Ru 27%"}, {"frequency_cm-1": 93, "symmetry": "B1u", "allowed_in": "neither Raman nor infrared", "gruneisen_parameter": -0.5, "slope_cm-1_per_GPa": -0.2, "kinetic_energy_and_motion": "Ru 100%"}, {"frequency_cm-1": 139, "symmetry": "E2u", "allowed_in": "neither Raman nor infrared", "gruneisen_parameter": 2.5, "slope_cm-1_per_GPa": 1.6, "kinetic_energy_and_motion": "Ru 100%"}, {"frequency_cm-1": 165, "symmetry": "E1u", "allowed_in": "infrared", "gruneisen_parameter": 2.0, "slope_cm-1_per_GPa": 1.5, "kinetic_energy_and_motion": "Ru 68%, La 28%"}, {"frequency_cm-1": 299, "symmetry": "B2u", "allowed_in": "neither Raman nor infrared", "gruneisen_parameter": 1.99, "slope_cm-1_per_GPa": 2.7, "kinetic_energy_and_motion": "Ru 100%"}, {"frequency_cm-1": 365, "symmetry": "E1u", "allowed_in": "infrared", "gruneisen_parameter": 2.92, "slope_cm-1_per_GPa": 4.8, "kinetic_energy_and_motion": "B 81%, Ru 19%; stretches Ru–B"}, {"frequency_cm-1": 457, "symmetry": "A2u", "allowed_in": "infrared", "gruneisen_parameter": 3.03, "slope_cm-1_per_GPa": 6.3, "kinetic_energy_and_motion": "B 93%; stretches Ru–B"}, {"frequency_cm-1": 508, "symmetry": "E2g", "allowed_in": "Raman", "gruneisen_parameter": 1.73, "slope_cm-1_per_GPa": 4.0, "kinetic_energy_and_motion": "B 100%; stretches Ru–B"}, {"frequency_cm-1": 577, "symmetry": "B1g", "allowed_in": "neither Raman nor infrared", "gruneisen_parameter": 2.1, "slope_cm-1_per_GPa": 5.5, "kinetic_energy_and_motion": "B 100%; stretches Ru–B"}], "bulk_modulus_GPa": 221, "percent_change_of_axes_for_1_percent_of_volume": {"a": 0.32, "c": 0.36}}, "ground_state": {"method": "r²SCAN", "program": "dft", "energy_above_hull_meV_per_atom": 50, "magnetic_order": "none"}, "notes_on_the_results": {"notes": ["If it's really a metal, free electrons largely hide the infrared lines.", "A separate calculation of its harmonic spectrum, by frozen waves, found no imaginary mode at its own wavevectors."]}, "run_times": {"this_property": ["r²SCAN relaxation in a fixed cell, 2 runs (6 atoms, 1,296 k-points, 1 step): 10 to 12 s each on 4 vCPUs (AMD EPYC).", "r²SCAN relaxation in a fixed cell, 3 runs (6 atoms, 1,296 k-points, 1 step): 6 s each on 16 vCPUs (AMD EPYC), summing to 18 s.", "r²SCAN DFPT Γ-point phonons with their ground state, 3 runs (6 atoms, 1,296 k-points): 3.8 to 4.3 min each on 16 vCPUs (AMD EPYC), summing to 12 min.", "Together these used 3.3 vCPU-hours."]}}